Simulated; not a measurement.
{"formula": "Li6Co2OF11", "space_group": "P1", "property": "refractive index and optical absorption", "method": {"name": "r²SCAN+U by independent particles, moved to HSE06's gap, without excitons, local fields, phonons or spin–orbit coupling", "program": "dft", "known_error": "We have no test on magnets, and in our tests on 54 other crystals with direct gaps over 1.2 eV, it missed the refractive index measured below the gap by 3% on average."}, "notes": ["In a magnet one shift for all transitions is crude, and those within an ion's own shell, which colour many such crystals, are missing.", "The onsets share the error of HSE06's gap. In our tests on 44 magnetic insulators of 3d metals, HSE06 missed the measured gap, mostly an edge of absorption, by 0.7 eV on average, and was usually too wide.", "Coordinates of k are in the reciprocal axes of the conventional cell.", "The remaining notes are on the crystal's structure and ground state.", "In our tests on five chlorides and bromides, the gap in r²SCAN with a U was up to 1.5 eV too narrow. We have tested no fluoride, whose gap may be several eV too narrow.", "r²SCAN+U can choose the wrong magnetic order, or give one to a crystal that really has none."], "caution": "The crystal's structure or ground state is in some doubt; see the notes after the results.", "structure": {"cell": {"a": 5.069, "b": 5.681, "c": 8.241, "alpha": 71.4, "beta": 88.36, "gamma": 63.91}, "sites": [["Li", "1a", 0, 0, 0], ["Li", "1a", 0.0425, 0.9042, 0.6315], ["Li", "1a", 0.3082, 0.4315, 0.0245], ["Li", "1a", 0.6534, 0.0041, 0.2939], ["Li", "1a", 0.726, 0.4954, 0.6047], ["Li", "1a", 0.7973, 0.4346, 0.2152], ["Co", "1a", 0.2806, 0.4182, 0.4217], ["Co", "1a", 0.5377, 0.9545, 0.8184], ["O", "1a", 0.253, 0.1935, 0.5963], ["F", "1a", 0.2399, 0.2288, 0.2729], ["F", "1a", 0.2732, 0.1732, 0.9317], ["F", "1a", 0.3055, 0.75, 0.8562], ["F", "1a", 0.3053, 0.6573, 0.2205], ["F", "1a", 0.3185, 0.6474, 0.5342], ["F", "1a", 0.714, 0.1977, 0.4352], ["F", "1a", 0.7222, 0.2225, 0.104], ["F", "1a", 0.764, 0.1624, 0.7692], ["F", "1a", 0.7857, 0.7292, 0.7005], ["F", "1a", 0.8231, 0.7189, 0.0227], ["F", "1a", 0.8454, 0.6314, 0.3808]], "relaxed_in": "r²SCAN+U (U = 2.3 eV on Co)", "starting_structure": "a calculated one from the Alexandria database"}, "values": {"refractive_index_at_long_wavelengths": 1.64, "electronic_permittivity": 2.69, "refractive_index_at_589_nm": 1.7, "refractive_index_at_589_nm_by_polarisation": {"at 17° from a": 1.58, "at 30° from b": 1.59, "at 44° from c": 1.9}, "birefringence_at_long_wavelengths": 0.262, "birefringence_at_589_nm": 0.329, "abbe_number": 14, "onset_of_direct_absorption_at_1_per_μm_eV": 3.21, "onset_above_band_gap_eV": 0.09, "onset_of_direct_absorption_at_10_per_μm_eV": 3.85, "direct_absorption_at_589_nm_per_μm": 0, "efficiency_of_an_ideal_solar_cell_0.5_μm_thick_by_direct_absorption_percent": 1.8}, "ground_state": {"method": "r²SCAN+U", "program": "dft", "energy_above_hull_meV_per_atom": 90, "magnetic_order": "ferrimagnetic", "kind_of_order_is_decided_in_this_method": false}, "notes_on_the_results": {"notes": ["Every transition is moved up by 1.44 eV, which makes the least direct gap 3.17 eV, as in HSE06. The band gap in HSE06 is 3.11 eV, and without a phonon or the flip of a spin nothing is absorbed between the two.", "The transition across r²SCAN+U's least direct gap, at the zone-boundary point k = (0.5, 0.5, 0.5), is forbidden or nearly so: its Kane energy 2|p|²/m is under 0.01 eV. No transition at that point up to 3.0 eV higher has a mean Kane energy of 1 eV.", "Some polarisation reaches 1 per μm at 3.19 eV, and at 3.85 eV all of them do, a spread of 0.66 eV. The first polarisation lies at 48° from b and the last at 6° from a, 88° apart. In between, the strongest absorption falls back to 0.16 per μm, at 3.39 eV.", "Up to 10 eV, the mean ε₂, smoothed by 0.1 eV, has 7 peaks, of which the lowest in energy and the most prominent are 2.1 at 4.0 eV, 2.1 at 5.0 eV, 1.7 at 6.6 eV and 1.6 at 7.7 eV.", "Sunlight (AM1.5G) offers 1.3 mA/cm² above the band gap of 3.11 eV, of which a film 500 nm thick on a mirror, with no reflection at its front, absorbs 0.7 by direct transitions. With only the radiative loss of a perfect absorber with that gap, a film's efficiency would be 1.8%.", "The remaining notes are on the crystal's structure and ground state.", "Another structure of this formula, one from the Materials Project in space group C2, lies 9 meV per atom below the crystal.", "The magnetic order is undecided, since the lowest states are too close to rank with confidence."]}, "run_times": {"this_property": ["HSE06 single point with band energies (20 atoms, 48 k-points, bands at 4 k-points, spin-polarised): 2.5 min on 16 vCPUs (Intel Xeon).", "r²SCAN+U single point with independent-particle optics (20 atoms, 224 k-points, 127 bands, k·p interpolation between the k-points, spin-polarised): 3.9 min on 16 vCPUs (Intel Xeon).", "r²SCAN+U single point with independent-particle optics (20 atoms, 224 k-points, 1 k-point for the optics, 37 empty bands, spin-polarised): 80 s on 16 vCPUs (AMD EPYC).", "Together these used 2.0 vCPU-hours."]}}